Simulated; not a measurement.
{"formula": "BiHfTaO6", "space_group": "P-31c", "property": "electronic permittivity and Born charges", "method": {"name": "HSE06 perturbation theory, with the ions held, on the structure from r²SCAN", "program": "dft", "known_error": "In our tests of HSE06 on 19 crystals without moments, the electronic permittivity was typically 2% from the measured one, and at worst 35% too low."}, "notes": ["The indices and the reflectance, at normal incidence, hold well below the gap and above the vibrations, and the polarisability is by Clausius and Mossotti's relation. A single permittivity is a mean over directions, and the single index and the reflectance follow from the mean electronic permittivity. The principal indices are listed lowest first, and the birefringence is their spread.", "Tensors have x along a and y in the plane of a and b, and a Born tensor is that of the atom at its site's listed position, with a row for each direction of the field.", "The structure's stability wasn't tested in HSE06.", "The values leave out spin–orbit coupling.", "The remaining notes are on the crystal's structure and ground state.", "With spin–orbit coupling a gap in r²SCAN is usually too narrow, so it needn't be nearer the real one than the gap without."], "structure": {"cell": {"a": 5.396, "c": 9.802}, "sites": [["Bi", "2b", 0, 0, 0], ["Hf", "2c", "1/3", "2/3", 0.25], ["Ta", "2d", "2/3", "1/3", 0.25], ["O", "12i", 0.0123, 0.3704, 0.6392]], "relaxed_in": "r²SCAN", "starting_structure": "a calculated one from the Alexandria database"}, "values": {"electronic_permittivity": 4.84, "refractive_index": 2.2, "principal_refractive_indices": [2.148, 2.225, 2.225], "birefringence": 0.078, "reflectance_below_the_gap": 0.141, "electronic_polarisability_Å3_per_formula_unit": 16.6, "electronic_permittivity_tensor": [[4.95, 0, 0], [0, 4.95, 0], [0, 0, 4.61]], "born_charges_e": [{"site": "Bi", "mean": 5.33, "tensor": [[5.12, -0.27, 0], [0.27, 5.12, 0], [0, 0, 5.75]]}, {"site": "Hf", "mean": 5.16, "tensor": [[5.85, 0, 0], [0, 5.85, 0], [0, 0, 3.8]]}, {"site": "Ta", "mean": 6.92, "tensor": [[7.5, 0, 0], [0, 7.5, 0], [0, 0, 5.77]]}, {"site": "O", "mean": -2.9, "tensor": [[-2.97, -0.34, 0.54], [-0.35, -3.18, -1.59], [0.47, -1.54, -2.55]]}]}, "ground_state": {"method": "r²SCAN", "program": "dft", "energy_above_hull_meV_per_atom": 70, "magnetic_order": "none"}, "notes_on_the_results": {"notes": ["The remaining notes are on the crystal's structure and ground state.", "Without spin–orbit coupling, a wide gap in r²SCAN of an oxide of Bi is typically within about 10% of the measured edge of absorption."]}, "run_times": {"this_property": ["HSE06 single point (18 atoms, 12 k-points): 12 s on 16 vCPUs (AMD EPYC).", "HSE06 DFPT permittivity and Born charges with their ground state (18 atoms, 12 k-points, further k-points of its own for the field's response): 62 s on 16 vCPUs (Intel Xeon).", "Together these used 20 vCPU-minutes."]}}